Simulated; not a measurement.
{"formula": "SnSe", "space_group": "Pnma", "property": "one free layer's structure and bands, and the energy to peel it off the crystal", "method": {"name": "r²SCAN+rVV10, with HSE06 for the gap that is marked so", "program": "dft", "known_error": "In our tests its exfoliation energies lay within the wide scatter of measurements for three crystals and 35% under the one measurement for a fourth, the gaps of 11 monolayers were on average a fifth narrower than tunnelling spectra give on a substrate (which itself narrows them), and the ionisation energies of three dichalcogenides were within 0.15 eV of the usual values on a substrate, so that with the narrow gaps their affinities came out 0.4 to 0.6 eV too large, while wide-gap BN's ionisation energy was 1.5 eV too small. Those tests were all without HSE06."}, "notes": ["X lies along the layer's a, and Y along its b.", "The layer's other figures leave out spin–orbit coupling.", "The layer was relaxed with about 14 Å of vacuum between its images, keeping its symmetry, and wasn't tested for distortions or unstable vibrations. Its cell is converged to about 0.3% by its stress, with any steps made between relaxations in fixed cells.", "The space group and the ground state are the bulk crystal's, as are the sizes of the errors in the later notes, though their warnings about the method hold for the layer too."], "caution": "Some of these results are doubtful; see the notes after them.", "values": {"exfoliation_energy_meV_per_Å2": 32.3, "exfoliation_energy_meV_per_atom": 152, "layer_band_gap_eV": 1.41, "layer_gap_is_direct": false, "layer_least_direct_gap_eV": 1.56, "layer_valence_top_at": "a point 0.8 of the way from Γ to Y", "layer_conduction_bottom_at": "a point 0.8 of the way from Γ to X", "layer_band_gap_hse06_eV": 1.65, "layer_band_gap_with_spin_orbit_eV": 1.33, "layer_ionisation_energy_eV": 4.66, "layer_electron_affinity_eV": 3.25, "layer_magnetic_order": "none", "layer_thickness_between_outermost_nuclei_Å": 2.93, "layer_strain_when_freed_percent": {"least": -1.9, "greatest": 1.1}, "layer_spacing_in_the_crystal_Å": 5.76, "shortest_contact_between_layers_Å": 3.48}, "structure": {"free_layer": {"layer_group_in_its_standard_setting": "pm2_1n", "cell": {"a": 4.168, "b": 4.491, "gamma": 90.0}, "columns": ["element", "x", "y", "height_Å"], "atoms": [["Sn", 0.5, 0.708, -1.467], ["Sn", 0.0, 0.208, 1.467], ["Se", 0.0, 0.292, -1.198], ["Se", 0.5, 0.792, 1.198]], "relaxed_in": "r²SCAN+rVV10"}, "bulk_crystal": {"cell": {"a": 11.528, "b": 4.121, "c": 4.577}, "sites": [["Sn", "4c", 0.1179, 0.25, 0.1162], ["Se", "4c", 0.3536, 0.25, 0.0145]], "relaxed_in": "r²SCAN+rVV10", "starting_structure": "a calculated one from the Open Quantum Materials Database"}}, "ground_state": {"method": "r²SCAN+rVV10", "program": "dft", "energy_above_hull_meV_per_atom": 0, "magnetic_order": "none"}, "notes_on_the_results": {"notes": ["Where the edges lie is less sure than the gap, since other valleys may come close.", "In HSE06, by the DFT code, at the same positions and without spin–orbit coupling, the layer's gap is 1.65 eV, indirect by 0.15 eV. The crystal's gap in HSE06 is 1.04 eV.", "In the DFT code's r²SCAN+rVV10, the layer's gap is 1.33 eV with spin–orbit coupling and 1.41 eV without.", "The shortest contact between the crystal's layers is Sn–Se, which may be partly a chemical bond, unlike those in the van der Waals crystals of our tests.", "The remaining notes are on the crystal's structure and ground state.", "The crystal's relaxation began in space group Pmc2_1 with 8 atoms in the primitive cell, and ended within 0.03 Å of the higher symmetry of space group Pnma.", "At its size, the gap in r²SCAN+rVV10 is typically 20 to 40% too narrow, by our tests, and can be under half the real one."]}, "run_times": {"this_property": ["r²SCAN+rVV10 single point, 6 runs: from 11 s (4 atoms, 30 k-points, cell with vacuum) to 39 s (8 atoms, 224 k-points) on 4 vCPUs (AMD EPYC), summing to 2.0 min.", "r²SCAN+rVV10 single point, 4 runs (8 atoms, 224 k-points): 7 to 11 s each on 16 vCPUs (AMD EPYC), summing to 39 s.", "r²SCAN+rVV10 relaxation in a fixed cell, 4 runs (4 atoms, 56 k-points, cell with vacuum): from 23 s (5 steps) to 24 s (4 steps) on 4 vCPUs (AMD EPYC), summing to 94 s.", "r²SCAN+rVV10 single point with band energies, 4 runs (4 atoms, 30 k-points, cell with vacuum): from 13 s (bands at 21 k-points) to 19 s (bands at 52 k-points) on 4 vCPUs (AMD EPYC), summing to 67 s.", "HSE06 single point with band energies, 2 runs: 26 s (8 atoms, 72 k-points, bands at 5 k-points) and 30 s (4 atoms, 50 k-points, bands at 4 k-points) on 16 vCPUs (AMD EPYC).", "r²SCAN+rVV10+SOC single point with band energies (4 atoms, 24 k-points, bands at 12 k-points, cell with vacuum): 32 s on 4 vCPUs (AMD EPYC).", "Together these used 46 vCPU-minutes."]}}